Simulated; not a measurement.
{"step": "SiClI2* → SiI2* + Cl*", "face": "ZrSi₂(021)", "about": "Part of a network of reactions for the thermal atomic layer deposition of ZrSi2 on itself. The slab was cut from the crystal at rev-vdW-DF2's lattice (a = 3.698, b = 14.789, c = 3.674 Å), and is 8.9 Å thick, with its lowest 56% of atoms held and Si outermost. In rev-vdW-DF2 it had the lowest surface energy, by only 2.8%, of 36 endings of 9 low-index faces that aren't polar, each in its smallest cell, at chemical potentials midway between those of the film's equilibria with its two neighbouring solids. In rev-vdW-DF2's tests of this slab with Cl, CO and an adatom, a finer k-mesh than the energies' moved an energy of adsorption by up to 0.02 eV (1.3%), a wider cell (where the site was the same) by 0.03 eV (2.3%), and more held layers by 0.10 eV (7.1%), where the percentages are of those energies' mean size. By rev-vdW-DF2's static energies this ending would take up more Si even at the film's Si-poor limit, so a lone fragment here binds to a face that would probably be partly covered.", "method": "Plane-wave PAW DFT in our DFT code. rev-vdW-DF2 made the structures and vibrations, from starts that learned potentials proposed, and r²SCAN+rVV10, optB88-vdW and RPBE are single points on those structures. optB88-vdW is close kin to rev-vdW-DF2, so their agreement shows little, and RPBE has no dispersion, so it binds large fragments too weakly. A star marks what is adsorbed. Each fragment is alone in its cell on a clean face, where a film that grows is crowded and rough. Energies are electronic, with no zero-point energy unless they say so. The slab is Zr18Si36, with its lowest 30 atoms held, in a cell of 0.92 nm² by 25 Å, with a dipole correction. Its k-mesh is 2×2 shifted for structures and 3×3 for energies, which are extrapolated from a Gaussian smearing of 0.2 eV. Each energy had a search for lower electronic states. rev-vdW-DF2's also tested for a magnet, and the other methods have spin only where it found one. Wavenumbers are with the slab held still, so by the reduced mass the stretch of a bond to one of its atoms is too low, by up to about half where that atom is much the lighter. Reactants and products are each at their lowest found, and apart, from runs that aren't among those timed here. Atoms count as bonded within 1.22 times the sum of their covalent radii plus 0.1 Å, and hollows of different stacking aren't told apart.", "search": "The learned potential PET-MAD began 18 scans and 40 guesses with the bonds half made, and refined the lowest, which it also tried at 24 other places. Another learned potential climbed from 32 copies of the lowest tops. DFT tried 2 of the lowest paths, and a lower one may exist. Moves between sites and conformers are taken to be faster than the step. One calculator jumped between all these structures, which is the likely cause of any warning on its trajectory's energy.", "known_errors": ["Against 15 barriers of small molecules on Ru, Rh, Ir and NiAl, derived from measurements (three are those of functionals that match molecular beams, one of them RPBE), the mean absolute error was 0.41 eV (46% of the mean size) in rev-vdW-DF2, 0.50 (55%) in r²SCAN+rVV10, 0.35 (39%) in optB88-vdW and 0.16 (18%) in RPBE. On average rev-vdW-DF2 put the 7 from the gas 0.56 eV (77%) too low, the 5 splittings on the surface 0.29 eV (31%) too low and the 3 recombinations 0.28 eV (22%) too high. In rev-vdW-DF2, 29 differences between them of over 0.2 eV (0.87 on average) were 58% off, and 86% had the right sign. So rev-vdW-DF2 missed our pass mark (0.2 eV and 25%, with differences under 50% off and 85% right in sign). RPBE met it. Trends between faces are barely tested. No measured case had a halogen, a precursor or a large ligand, or was on Mo or a silicide.", "A random 162 steps were searched again on PET-MAD alone, about three times as hard and from another seed. In rev-vdW-DF2 its top was over 0.1 eV lower (about 14% of a typical barrier) in 24, and that much higher in 11. Only 10 of the lower ones were converged saddles that lead to the products, and those were at most 0.5 eV lower.", "As a test of the program alone, VASP made r²SCAN+rVV10 single points on the same structures for 1099 steps of smaller fragments without spin. Its barriers differed from our DFT code's by a mean 0.004 eV (0.6% of their mean size), and by at most 0.03."], "outcome": "The top is a saddle that was converged on DFT's forces, with a negative curvature along its mode. DFT relaxations from its two sides gave the structures before and after it. Those could stop at 0.05 eV/Å, so either may be a shelf and no true minimum. The saddle's mode hardly changes the reacting Cl–Si distance, so it's mainly another motion, such as a turn, a slide or an approach to the slab.", "top_above_the_reactants_eV": {"rev-vdW-DF2": 0.35, "r²SCAN+rVV10": 0.49, "optB88-vdW": 0.45, "RPBE": 0.54, "range": "0.19 eV, 42% of their mean size (0.14 eV without RPBE)"}, "reaction_energy_eV": {"rev-vdW-DF2": -0.78, "r²SCAN+rVV10": -0.77, "optB88-vdW": -0.67, "RPBE": -0.75, "range": "0.11 eV, 15% of their mean size (0.11 eV without RPBE)", "signs": "agree"}, "rates": {"about": "By transition-state theory, at kT/h over the highest in free energy of the top and the two sides, with no tunnelling, diffusion or count of equivalent paths. Where two fragments meet, a constant is per site, and is to be multiplied by both coverages. The adsorbate's atoms vibrate harmonically on a rigid slab, with imaginary modes and those under 50 cm⁻¹ raised to that, which understates the entropy of what is loosely bound.", "°C": [200, 300, 400], "forward": {"rev-vdW-DF2_zero_point_change_to_the_top_eV": -0.02, "rev-vdW-DF2_prefactor_over_the_top_at_300_°C_per_s": "1.1e+12", "log10_rate_constant_per_s": {"rev-vdW-DF2": [8.5, 9.1, 9.6], "r²SCAN+rVV10": [7.0, 7.9, 8.5], "optB88-vdW": [7.5, 8.3, 8.9], "RPBE": [6.5, 7.5, 8.2], "range": [2.0, 1.6, 1.4], "range_without_RPBE": [1.5, 1.2, 1.1]}}, "backward": {"rev-vdW-DF2_zero_point_change_to_the_top_eV": -0.01, "rev-vdW-DF2_prefactor_over_the_top_at_300_°C_per_s": "1.9e+12", "log10_rate_constant_per_s": {"rev-vdW-DF2": [0.4, 2.5, 4.0], "r²SCAN+rVV10": [-1.1, 1.3, 2.9], "optB88-vdW": [0.4, 2.5, 4.0], "RPBE": [-1.3, 1.0, 2.7], "range": [1.7, 1.5, 1.3], "range_without_RPBE": [1.5, 1.2, 1.1]}}}, "in_rev-vdW-DF2": {"apart": {"SiClI2*": "Si to 1 Si; I to 1 Zr (×2)", "Cl*": "Cl to 1 Si and 1 Zr", "SiI2*": "Si to 2 Si and 1 Zr; I to 1 Zr"}, "along_the_path": {"before": {"eV_against_the_top_on_the_structures_mesh": -0.01, "parting_Cl1–Si2_Å": 2.3, "bonded": "Cl to 1 Zr; Si to 1 Zr; I to 1 Zr"}, "top": {"eV_against_the_top_on_the_structures_mesh": 0.0, "parting_Cl1–Si2_Å": 2.37, "bonded": "Cl to 1 Zr; Si to 1 Si and 1 Zr; I to 1 Zr"}, "after": {"eV_against_the_top_on_the_structures_mesh": -0.8, "parting_Cl1–Si2_Å": 3.56, "bonded": "Cl to 1 Si and 1 Zr; Si to 1 Si and 1 Zr; I to 1 Zr"}}, "at_the_top": {"bonds_to_the_slab_Å": {"Cl1–Zr(s)": [2.65], "Si2–Zr(s)": [2.75], "Si2–Si(s)": [2.9], "I3–Zr(s)": [3.09]}, "own_bonds_Å": {"Cl1–Si2": 2.37, "Si2–I3": 2.69, "Si2–I4": 2.5}, "bader_charge_e": -0.69, "bader_charges_e": {"Cl1": -0.68, "Si2": 0.78, "I3": -0.37, "I4": -0.41}, "work_function_eV": {"clean": 4.95, "with_it": 4.97}, "d_band_centre_of_the_bonded_atoms_when_clean_eV": 1.3, "largest_move_of_a_slab_atom_Å": 1.07, "wavenumbers_cm-1": "26 32 39 55 83 89 111 114 186 196 247 348", "structure_Å": "Cl1 0.00 0.00 1.24; Si2 1.64 -1.70 1.12; I3 3.45 0.18 1.75; I4 1.18 -2.74 3.35; Zr(s) -0.75 1.13 -1.04; Zr(s) 2.08 -3.01 -1.25; Si(s) 1.55 -0.39 -1.46; Zr(s) 4.22 0.08 -1.25"}}, "doubts": ["Some of these results are doubtful; see the notes after them."], "notes_on_the_results": {"doubts": ["On a rigid slab the saddle has no imaginary mode, so its lowest one is left out of the rates.", "The top moves an atom of the slab by 1.07 Å, so it doesn't simply lie on the face as that was cut."]}, "run_times": ["a search for a fragment's poses with the learned potential PET-MAD (58 atoms): 273 s on 16 vCPUs (AMD EPYC).", "a search for a step's saddles with the learned potential PET-MAD (58 atoms): 993 s on 16 vCPUs (Intel Xeon).", "rev-vdW-DF2 search for a saddle and its ends in our DFT code, with the learned potential PET-MAD choosing the steps (58 atoms): 1,287 s on 16 vCPUs (Intel Xeon).", "rev-vdW-DF2 relaxation of a slab in our DFT code (54 atoms): 18 s on 16 vCPUs (AMD EPYC).", "rev-vdW-DF2 single point on a slab in our DFT code, with a search for lower electronic states, 3 runs (54 to 58 atoms): 11 to 97 s each on 16 vCPUs (AMD EPYC).", "r²SCAN+rVV10 single point on a slab in our DFT code, with a search for lower electronic states, 2 runs (54 to 58 atoms): 105 to 192 s each on 16 vCPUs (Intel Xeon).", "optB88-vdW single point on a slab in our DFT code, with a search for lower electronic states, 2 runs (54 to 58 atoms): 50 to 64 s each on 16 vCPUs (AMD EPYC, Intel Xeon).", "RPBE single point on a slab in our DFT code, with a search for lower electronic states, 2 runs (54 to 58 atoms): 16 s each on 16 vCPUs (AMD EPYC).", "searches for saddles and their ends with a learned potential, and not DFT (58 atoms): 14 s on one shared H100.", "rev-vdW-DF2 force constants of an adsorbate by finite differences in our DFT code (58 atoms): 258 s on 16 vCPUs (AMD EPYC)."]}